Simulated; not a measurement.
{"formula": "C15H16N4O2", "space_group": "P-1", "property": "electric field gradients and quadrupole couplings", "method": {"name": "r²SCAN+rVV10", "program": "dft", "known_error": "In our tests on 74 crystals, 83 quadrupole couplings of various elements lay typically 10% from the measured ones, and within 25% four times in five, though small ones can be far off."}, "notes": ["The gradients are for atoms at rest. Vzz is the tensor's principal value of largest size. A coupling is the size of eQVzz/h, for the isotope's tabulated quadrupole moment Q (Stone, IAEA, INDC(NDS)-0833, 2021). A site's number counts its element's sites in the structure's order.", "Our tests had no ²H, and no ¹⁴N in a molecule. Where water or a CH₃, NH₃ or NH₄ group turns, a measured coupling is an average, and can be far smaller.", "The remaining notes are on the crystal's structure and ground state.", "In a crystal of molecules, the gap in r²SCAN+rVV10 was typically 35 to 45% narrower than by G₀W₀ in our tests."], "caution": "Some of these results are doubtful; see the notes after them.", "values": {"sites": {"C1": {"Vzz_1e21_V_per_m2": 2.24, "asymmetry": 0.38}, "C2": {"Vzz_1e21_V_per_m2": -2.71, "asymmetry": 0.24}, "C3": {"Vzz_1e21_V_per_m2": -2.77, "asymmetry": 0.28}, "C4": {"Vzz_1e21_V_per_m2": 2.69, "asymmetry": 0.04}, "C5": {"Vzz_1e21_V_per_m2": 2.75, "asymmetry": 0.02}, "C6": {"Vzz_1e21_V_per_m2": 2.67, "asymmetry": 0.02}, "C7": {"Vzz_1e21_V_per_m2": -2.16, "asymmetry": 0.39}, "C8": {"Vzz_1e21_V_per_m2": 2.34, "asymmetry": 0.37}, "C9": {"Vzz_1e21_V_per_m2": 2.62, "asymmetry": 0.21}, "C10": {"Vzz_1e21_V_per_m2": -2.73, "asymmetry": 0.22}, "C11": {"Vzz_1e21_V_per_m2": -2.18, "asymmetry": 0.37}, "C12": {"Vzz_1e21_V_per_m2": -3.62, "asymmetry": 0.82}, "C13": {"Vzz_1e21_V_per_m2": 2.6, "asymmetry": 0.07}, "C14": {"Vzz_1e21_V_per_m2": -3.03, "asymmetry": 0.35}, "C15": {"Vzz_1e21_V_per_m2": 2.65, "asymmetry": 0.19}, "H1": {"Vzz_1e21_V_per_m2": 2.74, "asymmetry": 0.1, "isotope": "2H", "quadrupole_coupling_size_MHz": 0.189, "highest_NQR_line_MHz": 0.147}, "H2": {"Vzz_1e21_V_per_m2": 2.9, "asymmetry": 0.07, "isotope": "2H", "quadrupole_coupling_size_MHz": 0.201, "highest_NQR_line_MHz": 0.154}, "H3": {"Vzz_1e21_V_per_m2": 2.75, "asymmetry": 0.08, "isotope": "2H", "quadrupole_coupling_size_MHz": 0.19, "highest_NQR_line_MHz": 0.146}, "H4": {"Vzz_1e21_V_per_m2": 2.86, "asymmetry": 0.07, "isotope": "2H", "quadrupole_coupling_size_MHz": 0.198, "highest_NQR_line_MHz": 0.152}, "H5": {"Vzz_1e21_V_per_m2": 2.83, "asymmetry": 0.07, "isotope": "2H", "quadrupole_coupling_size_MHz": 0.196, "highest_NQR_line_MHz": 0.151}, "H6": {"Vzz_1e21_V_per_m2": 2.76, "asymmetry": 0.08, "isotope": "2H", "quadrupole_coupling_size_MHz": 0.191, "highest_NQR_line_MHz": 0.147}, "H7": {"Vzz_1e21_V_per_m2": 2.83, "asymmetry": 0.05, "isotope": "2H", "quadrupole_coupling_size_MHz": 0.196, "highest_NQR_line_MHz": 0.149}, "H8": {"Vzz_1e21_V_per_m2": 3.58, "asymmetry": 0.13, "isotope": "2H", "quadrupole_coupling_size_MHz": 0.247, "highest_NQR_line_MHz": 0.193}, "H9": {"Vzz_1e21_V_per_m2": 2.59, "asymmetry": 0.06, "isotope": "2H", "quadrupole_coupling_size_MHz": 0.179, "highest_NQR_line_MHz": 0.137}, "H10": {"Vzz_1e21_V_per_m2": 2.65, "asymmetry": 0.06, "isotope": "2H", "quadrupole_coupling_size_MHz": 0.183, "highest_NQR_line_MHz": 0.14}, "H11": {"Vzz_1e21_V_per_m2": 2.45, "asymmetry": 0.11, "isotope": "2H", "quadrupole_coupling_size_MHz": 0.17, "highest_NQR_line_MHz": 0.132}, "H12": {"Vzz_1e21_V_per_m2": 3.89, "asymmetry": 0.13, "isotope": "2H", "quadrupole_coupling_size_MHz": 0.269, "highest_NQR_line_MHz": 0.21}, "H13": {"Vzz_1e21_V_per_m2": 2.87, "asymmetry": 0.07, "isotope": "2H", "quadrupole_coupling_size_MHz": 0.198, "highest_NQR_line_MHz": 0.153}, "H14": {"Vzz_1e21_V_per_m2": 3.02, "asymmetry": 0.14, "isotope": "2H", "quadrupole_coupling_size_MHz": 0.208, "highest_NQR_line_MHz": 0.164}, "H15": {"Vzz_1e21_V_per_m2": 2.89, "asymmetry": 0.06, "isotope": "2H", "quadrupole_coupling_size_MHz": 0.2, "highest_NQR_line_MHz": 0.153}, "H16": {"Vzz_1e21_V_per_m2": 4.2, "asymmetry": 0.1, "isotope": "2H", "quadrupole_coupling_size_MHz": 0.29, "highest_NQR_line_MHz": 0.225}, "O1": {"Vzz_1e21_V_per_m2": -14.1, "asymmetry": 0.82, "isotope": "17O", "quadrupole_coupling_size_MHz": 8.73, "highest_NQR_line_MHz": 2.38}, "O2": {"Vzz_1e21_V_per_m2": -13.5, "asymmetry": 0.89, "isotope": "17O", "quadrupole_coupling_size_MHz": 8.38, "highest_NQR_line_MHz": 2.26}, "N1": {"Vzz_1e21_V_per_m2": -6.8, "asymmetry": 0.18, "Vzz_axis": "at 89° to its shortest bond (to C)", "isotope": "14N", "quadrupole_coupling_size_MHz": 3.36, "highest_NQR_line_MHz": 2.67}, "N2": {"Vzz_1e21_V_per_m2": -6.64, "asymmetry": 0.29, "Vzz_axis": "at 50° to its shortest bond (to C)", "isotope": "14N", "quadrupole_coupling_size_MHz": 3.28, "highest_NQR_line_MHz": 2.7}, "N3": {"Vzz_1e21_V_per_m2": -6.54, "asymmetry": 0.17, "Vzz_axis": "at 89° to its shortest bond (to C)", "isotope": "14N", "quadrupole_coupling_size_MHz": 3.23, "highest_NQR_line_MHz": 2.56}, "N4": {"Vzz_1e21_V_per_m2": -6.48, "asymmetry": 0.34, "Vzz_axis": "at 50° to its shortest bond (to C)", "isotope": "14N", "quadrupole_coupling_size_MHz": 3.2, "highest_NQR_line_MHz": 2.67}}}, "structure": {"cell": {"a": 8.147, "b": 8.948, "c": 10.46, "alpha": 99.32, "beta": 103.28, "gamma": 114.97}, "sites": [["C", "2i", 0.0137, 0.2832, 0.0111], ["C", "2i", 0.0293, 0.8328, 0.9122], ["C", "2i", 0.041, 0.9817, 0.762], ["C", "2i", 0.1339, 0.7529, 0.1066], ["C", "2i", 0.17, 0.4011, 0.6977], ["C", "2i", 0.1888, 0.5669, 0.7359], ["C", "2i", 0.2111, 0.9783, 0.9501], ["C", "2i", 0.1956, 0.3382, 0.5776], ["C", "2i", 0.2353, 0.6771, 0.6552], ["C", "2i", 0.2431, 0.4499, 0.4981], ["C", "2i", 0.2648, 0.6174, 0.5355], ["C", "2i", 0.2725, 0.2831, 0.2922], ["C", "2i", 0.3146, 0.8993, 0.1475], ["C", "2i", 0.3295, 0.5874, 0.3478], ["C", "2i", 0.3554, 0.0142, 0.0704], ["H", "2i", 0.0126, 0.9857, 0.328], ["H", "2i", 0.1082, 0.6657, 0.1692], ["H", "2i", 0.1535, 0.3958, 0.0398], ["H", "2i", 0.1346, 0.3199, 0.7641], ["H", "2i", 0.1687, 0.6097, 0.8314], ["H", "2i", 0.183, 0.2107, 0.5499], ["H", "2i", 0.2501, 0.8055, 0.6837], ["H", "2i", 0.2836, 0.9, 0.4574], ["H", "2i", 0.3274, 0.219, 0.3568], ["H", "2i", 0.3596, 0.3237, 0.2268], ["H", "2i", 0.373, 0.609, 0.2587], ["H", "2i", 0.4198, 0.095, 0.5152], ["H", "2i", 0.4247, 0.922, 0.2408], ["H", "2i", 0.4207, 0.2694, 0.8823], ["H", "2i", 0.4945, 0.127, 0.1004], ["H", "2i", 0.5335, 0.5417, 0.096], ["O", "2i", 0.2849, 0.0101, 0.4865], ["O", "2i", 0.4707, 0.6124, 0.0919], ["N", "2i", 0.0772, 0.1601, 0.2083], ["N", "2i", 0.2138, 0.0676, 0.8534], ["N", "2i", 0.2854, 0.4351, 0.3773], ["N", "2i", 0.3202, 0.7002, 0.4395]], "relaxed_in": "r²SCAN+rVV10", "starting_structure": "a measured one from the Crystallography Open Database"}, "ground_state": {"method": "r²SCAN+rVV10", "program": "dft", "energy_above_hull_meV_per_atom": 168, "magnetic_order": "none"}, "notes_on_the_results": {"notes": ["By Löwdin's projections, N1's p orbital along the axis of Vzz holds 1.52 electrons, and the two across it 1.19 each on average; N2's p orbital along the axis of Vzz holds 1.53 electrons, and the two across it 1.20 each on average; N3's p orbital along the axis of Vzz holds 1.51 electrons, and the two across it 1.19 each on average. These counts move charge from anions to cations, so they compare only between sites with like neighbours, and to about 0.03 electron. In our tests such counts followed large changes of a gradient, but not always those of about 10%.", "Where the asymmetry is near 1, Vzz's sign and axis say little.", "The remaining notes are on the crystal's structure and ground state.", "Its volume ends 7% smaller than in the measured structure from which it began. The calculation leaves out thermal and zero-point expansion."]}, "run_times": {"this_property": ["r²SCAN+rVV10 single point with electric field gradients (74 atoms, 75 k-points): 53 s on 16 vCPUs (Intel Xeon).", "r²SCAN+rVV10 single point (74 atoms, 75 k-points): 70 s on 16 vCPUs (Intel Xeon).", "Together these used 33 vCPU-minutes."]}}